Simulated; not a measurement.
{"formula": "Zr2TiPt4Sb4", "space_group": "I-42m", "property": "infrared spectrum", "method": {"name": "r²SCAN, from the harmonic vibrations at Γ and the Born charges", "program": "dft", "known_error": "In our tests of r²SCAN on 200 measured infrared and Raman lines of 41 crystals, half of the frequencies were within 1.6% and nine in ten within 7%, soft ones worst, but no intensity was compared with a measurement."}, "notes": ["By symmetry, the optical modes are 3A1 + 2B1, seen in Raman spectra alone; 5B2 + 9E, seen in both Raman and infrared spectra; and 2A2, seen in neither.", "Only a few kinds of bond are examined in naming a mode's motion, so it may also stretch others.", "The lines are at their harmonic, transverse frequencies. Stability away from Γ wasn't calculated. Intensities are areas, averaged over directions and for a mole of the formula as it's written. A relative one has the largest as 100, and is null where symmetry forbids the line. Brackets give the direction of the field that is absorbed. Only the main shares of the kinetic energy are given.", "The values leave out spin–orbit coupling."], "caution": "The crystal's structure or ground state is in some doubt; see the notes after the results.", "values": {"infrared_active_lines": 14, "strongest_line_cm-1": 168, "its_intensity_km_per_mol": 469, "total_intensity_km_per_mol": 1641, "highest_polar_longitudinal_frequency_cm-1": 262, "lines": [{"frequency_cm-1": 91, "symmetry": "E (⊥ c)", "relative_intensity": 0, "raman_active": true, "kinetic_energy": "Pt 72%, Sb 25%"}, {"frequency_cm-1": 96, "symmetry": "E (⊥ c)", "relative_intensity": 0, "raman_active": true, "kinetic_energy": "Pt 77%, Sb 22%"}, {"frequency_cm-1": 101, "symmetry": "A1", "relative_intensity": null, "raman_active": true, "kinetic_energy": "Pt 51%, Sb 49%"}, {"frequency_cm-1": 108, "symmetry": "B2 (∥ c)", "relative_intensity": 3, "raman_active": true, "kinetic_energy": "Pt 66%, Sb 29%"}, {"frequency_cm-1": 112, "symmetry": "B1", "relative_intensity": null, "raman_active": true, "kinetic_energy": "Pt 93%"}, {"frequency_cm-1": 112, "symmetry": "A2", "relative_intensity": null, "raman_active": false, "kinetic_energy": "Pt 78%, Sb 22%"}, {"frequency_cm-1": 122, "symmetry": "E (⊥ c)", "relative_intensity": 1, "raman_active": true, "kinetic_energy": "Sb 72%", "motion": "stretches Pt–Sb"}, {"frequency_cm-1": 131, "symmetry": "A1", "relative_intensity": null, "raman_active": true, "kinetic_energy": "Pt 99%"}, {"frequency_cm-1": 134, "symmetry": "B2 (∥ c)", "relative_intensity": 1, "raman_active": true, "kinetic_energy": "Sb 50%, Pt 32%, Zr 15%"}, {"frequency_cm-1": 137, "symmetry": "E (⊥ c)", "relative_intensity": 0, "raman_active": true, "kinetic_energy": "Sb 61%, Zr 23%, Pt 16%", "motion": "stretches Pt–Sb"}, {"frequency_cm-1": 148, "symmetry": "E (⊥ c)", "relative_intensity": 1, "raman_active": true, "kinetic_energy": "Sb 69%, Zr 17%", "motion": "stretches Pt–Sb"}, {"frequency_cm-1": 154, "symmetry": "A1", "relative_intensity": null, "raman_active": true, "kinetic_energy": "Sb 50%, Pt 50%", "motion": "stretches Pt–Sb"}, {"frequency_cm-1": 166, "symmetry": "B2 (∥ c)", "relative_intensity": 50, "raman_active": true, "kinetic_energy": "Sb 54%, Pt 41%", "motion": "stretches Pt–Sb"}, {"frequency_cm-1": 168, "symmetry": "E (⊥ c)", "relative_intensity": 100, "raman_active": true, "kinetic_energy": "Sb 60%, Pt 39%", "motion": "stretches Pt–Sb"}, {"frequency_cm-1": 185, "symmetry": "A2", "relative_intensity": null, "raman_active": false, "kinetic_energy": "Sb 78%, Pt 22%", "motion": "stretches Pt–Sb"}, {"frequency_cm-1": 207, "symmetry": "B1", "relative_intensity": null, "raman_active": true, "kinetic_energy": "Zr 93%"}, {"frequency_cm-1": 214, "symmetry": "E (⊥ c)", "relative_intensity": 75, "raman_active": true, "kinetic_energy": "Zr 66%, Sb 17%"}, {"frequency_cm-1": 219, "symmetry": "B2 (∥ c)", "relative_intensity": 46, "raman_active": true, "kinetic_energy": "Zr 56%, Sb 23%"}, {"frequency_cm-1": 232, "symmetry": "E (⊥ c)", "relative_intensity": 0, "raman_active": true, "kinetic_energy": "Zr 60%, Sb 31%"}, {"frequency_cm-1": 253, "symmetry": "B2 (∥ c)", "relative_intensity": 13, "raman_active": true, "kinetic_energy": "Ti 79%"}, {"frequency_cm-1": 258, "symmetry": "E (⊥ c)", "relative_intensity": 59, "raman_active": true, "kinetic_energy": "Ti 81%"}]}, "structure": {"cell": {"a": 6.315, "c": 12.45}, "sites": [["Zr", "4d", 0, 0.5, 0.25], ["Ti", "2a", 0, 0, 0], ["Pt", "8i", 0.2294, 0.2294, 0.127], ["Sb", "4c", 0, 0.5, 0], ["Sb", "4e", 0, 0, 0.2682]], "relaxed_in": "r²SCAN", "starting_structure": "a calculated one from the Open Quantum Materials Database"}, "ground_state": {"method": "r²SCAN", "program": "dft", "energy_above_hull_meV_per_atom": 4, "magnetic_order": "none"}, "notes_on_the_results": {"notes": ["The Born charges, as means over directions and each element's atoms, are 2.34 for Zr, 2.68 for Ti, −3.25 for Pt and 1.42 for Sb. A line's dipole needn't follow from the mean Born charges, since their principal values run from 1.18 to 1.69 for Sb.", "The remaining notes are on the crystal's structure and ground state.", "Without spin–orbit coupling, a narrow gap in r²SCAN of a compound of Sb, Te, Hg or Tl can be too wide as well as too narrow."]}, "run_times": {"this_property": ["r²SCAN DFPT Γ-point phonons, permittivity and Born charges with their ground state (11 atoms, 5×5×5 k-mesh, further k-points of its own for the field's response): 70 s on 16 vCPUs (AMD EPYC)."]}}